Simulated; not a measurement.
{"formula": "Ba2V3O9", "space_group": "P2_1", "property": "relaxed structure and formation energy", "method": {"name": "r²SCAN+U (U = 1 eV on V)", "program": "dft", "known_error": "On oxides and halides with a U in our tests, it missed measured formation enthalpies by 0.03 eV per atom and volumes by 1% on average. Its competing phases and elements may have used one too. Put on one zero, their energies agreed within 0.13 meV per atom in nine of ten, but about one magnetic run in fifty ended in another state."}, "notes": ["DFT took every step of the relaxation. No distortion of lower symmetry was looked for, except any that an order of spins or orbitals brings, so the crystal may be unstable against one.", "The hull is built from a list of measured and predicted phases of these elements, in the same method. Most of those were relaxed by a learned potential and then loosely by DFT, which in a few left the potential's cell as it was.", "The energies of the metals with a U, and of O₂, F₂ and Cl₂, each have a shift that is fitted to measured formation enthalpies.", "A label such as Ba1 counts that element's sites, in the structure's order.", "The formation energy is relative to bcc Ba, V's fitted energy and O₂'s fitted energy.", "In our tests on six oxides and oxyhalides of Ti or V with one d electron, the gap in r²SCAN with a U was 0.1 to 0.7 eV too narrow in three, but about 0.8 too wide in the three whose measured gaps are only 0.1 to 0.2 eV.", "r²SCAN+U can choose the wrong magnetic order, or give one to a crystal that really has none.", "A U can give moments to a compound with one d electron that really has none, as it does the metal SrVO₃, and VO₂, whose ions really pair."], "caution": "Some of these results are doubtful; see the notes after them.", "values": {"formation_energy_eV_per_atom": -2.851, "energy_above_hull_meV_per_atom": 0, "band_gap_eV": 1.69, "gap_is_direct": false, "least_direct_gap_eV": 1.71, "density_g_per_cm3": 4.54, "volume_Å3_per_atom": 14.94, "magnetic_order": "antiferromagnetic", "kind_of_order_is_decided_in_this_method": true, "net_moment_μB_per_formula_unit": 0.0, "dimensions_of_bonding": 3, "is_polar": true, "nearest_neighbours_Å": {"V–O": 1.66, "Ba–O": 2.64}, "neighbours": {"Ba1": "10 O at 2.64 to 3.13 Å [1 more O at 3.67 Å]", "Ba2": "8 O at 2.70 to 3.18 Å [1 more O at 3.42 Å]", "V1 and V2": "4 O at 1.66 to 1.83 Å [VO₄ tetrahedron, uneven bonds, angles 106 to 113°]", "V3": "6 O (1 at 1.66 and 5 at 1.98 to 2.17 Å) [VO₆ octahedron, uneven bonds, angles 76 to 105°]", "O1 and O2": "1 V at 1.69 Å and 3 Ba at 2.64 to 2.92 Å", "O3 and O7": "1 V at 1.66 to 1.67 Å and 2 Ba (1 at 2.67 to 2.70 and 1 at 3.04 to 3.18 Å)", "O4": "1 V at 1.67 Å and 3 Ba (1 at 2.77, 1 at 2.99 and 1 at 3.13 Å)", "O5": "3 V (1 at 1.83 and 2 at 2.01 Å)", "O6": "2 V at 1.66 and 2.17 Å (101° apart) and 1 Ba at 2.86 Å", "O8 and O9": "2 V (1 at 1.76 and 1 at 1.98 to 1.99 Å) (118 to 127° apart) and 2 Ba at 2.80 to 2.96 Å"}, "shortest_distances_of_other_pairs_Å": {"V–V": 2.96, "Ba–V": 3.51}, "lowest_mixture_of_other_formulas": [{"formula": "Ba2V2O7", "space_group": "P-1", "share_of_atoms": 0.698, "formation_energy_eV_per_atom": -2.956, "structure_is_from": "the Materials Project"}, {"formula": "BaV3O8", "space_group": "P2_1/m", "share_of_atoms": 0.191, "formation_energy_eV_per_atom": -2.667, "structure_is_from": "the Materials Project"}, {"formula": "V5O9", "space_group": "P-1", "share_of_atoms": 0.111, "formation_energy_eV_per_atom": -2.498}], "energy_above_that_mixture_meV_per_atom": -1}, "measured": ["Measured at an unlisted temperature: a = 8.117 Å, b = 5.970 Å, c = 9.290 Å and β = 113.94° (Zeitschrift für Naturforschung B 51, 489, 1996; COD 2002782). The relaxed volume is 1.7% larger. In the measured cell, the relaxed fractional coordinates put every atom within 0.24 Å of its measured place.", "Measured: volume 14.70 Å³/atom (diffraction)."], "structure": {"cell": {"a": 8.344, "b": 5.884, "c": 9.366, "beta": 114.53}, "sites": [["Ba", "2a", 0.2045, 0, 0.0903], ["Ba", "2a", 0.2039, 0.5315, 0.7326], ["V", "2a", 0.0834, 0.5012, 0.3088], ["V", "2a", 0.4862, 0.5062, 0.183], ["V", "2a", 0.4771, 0.2289, 0.4909], ["O", "2a", 0.0095, 0.7384, 0.2003], ["O", "2a", 0.018, 0.2817, 0.1809], ["O", "2a", 0.0165, 0.9643, 0.5718], ["O", "2a", 0.2771, 0.5128, 0.0491], ["O", "2a", 0.3224, 0.5056, 0.425], ["O", "2a", 0.3397, 0.0113, 0.4253], ["O", "2a", 0.3788, 0.9902, 0.9074], ["O", "2a", 0.4818, 0.7605, 0.7019], ["O", "2a", 0.4738, 0.2537, 0.7018]], "relaxed_in": "r²SCAN+U (U = 1 eV on V)", "before_relaxation": {"source": "a measured one from the Crystallography Open Database", "space_group": "P2_1", "cell": {"a": 8.117, "b": 5.97, "c": 9.29, "beta": 113.94}, "sites": [["Ba", "2a", 0.1938, 0, 0.0884], ["Ba", "2a", 0.2176, 0.5, 0.7345], ["V", "2a", 0.0764, 0.5011, 0.3142], ["V", "2a", 0.471, 0.5023, 0.1764], ["V", "2a", 0.4759, 0.2168, 0.4893], ["O", "2a", 0.0075, 0.728, 0.1946], ["O", "2a", 0.0103, 0.2753, 0.1966], ["O", "2a", 0.0304, 0.9931, 0.5675], ["O", "2a", 0.2547, 0.4899, 0.045], ["O", "2a", 0.3211, 0.5071, 0.4373], ["O", "2a", 0.3287, 0.0105, 0.4284], ["O", "2a", 0.3988, 0.9999, 0.9231], ["O", "2a", 0.4886, 0.761, 0.7092], ["O", "2a", 0.4948, 0.2495, 0.709]]}}, "notes_on_the_results": {"notes": ["Through its 10 O, Ba1 shares a face with 1 Ba, edges with 5 Ba and 5 V, and corners with 2 Ba and 3 V. Through its 8 O, Ba2 shares a face with 1 Ba, edges with 3 Ba and 2 V, and corners with 2 Ba and 6 V. Through its 4 O, V1 shares edges with 2 Ba, and corners with 4 Ba and 2 V (V–O–V 125 to 140°). Through its 4 O, V2 shares edges with 3 Ba, and corners with 3 Ba and 2 V (V–O–V 118 to 127°). Through its 6 O, V3 shares edges with 2 Ba and 2 V, and corners with 2 Ba and 4 V (V–O–V 118 to 140°).", "Another structure of this formula, one built by analogy with a form of Sr₂V₃O₉, in space group Cc, lies 4 meV per atom below the crystal, which counts as a tie, and its volume is about 4% smaller.", "In rougher runs, whose k-points may differ, another magnetic order lies only 2.5 meV per magnetic atom above the one that is given, and has a gap in r²SCAN+U that is about 0.4 eV narrower.", "Occupations of the d shells' natural orbitals, out of 1 for each spin, with U = 1 eV on V: V1, 0.37 × 2, 0.32, 0.30, 0.28 in both spins; V2, 0.37, 0.35 × 2, 0.30, 0.27 in both spins; V3, majority 0.98, 0.37, 0.27, 0.26, 0.23 and minority 0.32, 0.25, 0.21, 0.19, 0.10.", "The electrons with a U may settle in several states, and this is the lowest that a search found in this cell.", "The band gap is indirect, from the zone-boundary point k = (0.5, 0.5, −0.5) to the zone-boundary point k = (0, 0, 0.5). The least direct gap lies at Γ. Here k is in the reciprocal axes of the conventional cell."]}, "run_times": {"relaxation_and_ground_state": ["The learned potential PET-OMat, first guess at the structure, which DFT may not use (28 atoms): 17 s on 4 vCPUs (AMD EPYC).", "r²SCAN+U single point, 10 runs (28 atoms): from 22 s (24 k-points, light settings) to 2.0 min (24 k-points, spin-polarised) on 4 vCPUs, summing to 7.6 min.", "r²SCAN+U single point, 33 runs (spin-polarised): from 15 s (28 atoms, 24 k-points, light settings) to 64 s (28 atoms, 96 k-points) on 16 vCPUs (AMD EPYC), summing to 18 min.", "r²SCAN+U single point (28 atoms, 96 k-points, spin-polarised): 5 s on one H100 GPU.", "r²SCAN+U search for the lowest filling of the orbitals, 4 runs (28 atoms, 9 k-points, spin-polarised, light settings): 32 s to 2.0 min each on 4 vCPUs, summing to 4.5 min.", "r²SCAN+U relaxation, 2 runs (28 atoms, spin-polarised, 8 steps): 97 s (18 k-points) and 1.7 min (24 k-points) on 4 vCPUs (Intel Xeon 6975P-C).", "r²SCAN+U relaxation (28 atoms, 24 k-points, spin-polarised, 3 steps): 5 s on one H100 GPU.", "r²SCAN+U single point with band energies (28 atoms, 96 k-points, bands at 111 k-points, spin-polarised): 7 s on one H100 GPU.", "r²SCAN+U single point with band energies (28 atoms, 96 k-points, bands at 93 k-points, spin-polarised): 1.7 min on 16 vCPUs (AMD EPYC).", "Together these used 6.3 vCPU-hours and 17 s of an H100."]}}